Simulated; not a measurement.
{"formula": "Zr3Ti3NiAs2", "space_group": "P-62m", "property": "magnetic moments under pressure", "method": {"name": "r²SCAN, from cells of slightly less and more volume with the shape and atoms relaxed, at 0 K", "program": "dft", "known_error": "In our tests of r²SCAN on three strongly magnetic metals, the net moment's fall with pressure was within 12% of the measured one in two of them, but three times too small in YFe₂, and in 29 crystals whose d ln m/d ln V was 1 or more, another meta-GGA found no magnetic order in half, and typically differed by a factor of two in the rest."}, "caution": "The crystal's structure or ground state is in some doubt; see the notes after the results.", "structure": {"cell": {"a": 7.123, "c": 3.58}, "sites": [["Zr", "3f", 0.4092, 0, 0], ["Ti", "3g", 0.7603, 0, 0.5], ["Ni", "1a", 0, 0, 0], ["As", "2d", "1/3", "2/3", 0.5]], "relaxed_in": "r²SCAN", "starting_structure": "a calculated one from the Open Quantum Materials Database"}, "values": {"log_moment_slope_with_log_volume": 12.9, "hydrostatic_bulk_modulus_GPa": 140}, "ground_state": {"method": "r²SCAN", "program": "dft", "energy_above_hull_meV_per_atom": 0, "magnetic_order": "antiferromagnetic", "kind_of_order_is_decided_in_this_method": false}, "notes_on_the_results": {"notes": ["With 2% less and more volume (steps of 0.02 in ln V), and the shape and atoms relaxed, in the same magnetic order, the pressure changes by +2.93 and −2.69 GPa, which is a bulk modulus of 140 GPa. Each 1% of volume changes a by 0.30% and c by 0.40%.", "The integral of the spin density's size, which is 0.14 μB per atom, changes by −26.95% when squeezed and by +24.64% when stretched, so d ln m/d ln V is 12.90.", "The remaining notes are on the crystal's structure and ground state.", "The magnetic order is undecided, since the lowest states are too close to rank with confidence. Only some starts reach its moments, and DFT often gives such a metal moments that the real one lacks, so this one's may not be real."]}, "run_times": {"this_property": ["r²SCAN relaxation in a fixed cell, 5 runs (18 atoms, 7×7×7 k-mesh, spin-polarised): from 38 s (1 step) to 1.7 min (4 steps) on 16 vCPUs (AMD EPYC), summing to 6.0 min."]}}